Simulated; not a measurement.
{"formula": "VNi3", "space_group": "I4/mmm", "property": "pair of antisites", "of": {"defect": "Ni and V on each other's sites", "charge": 0}, "method": {"name": "r²SCAN supercell, relaxed in a fixed cell", "program": "dft", "known_error": "It wasn't checked against measurement; in our tests larger cells changed it by up to 0.52 eV, and may change it by more where the two atoms aren't neighbours or leave their sites."}, "notes": ["Two nearby atoms of unlike elements, from among Ni and V, were exchanged in a supercell of 64 atoms that repeats every 9.9 Å, and all atoms were relaxed in the fixed cell.", "An element's sites are numbered in the order in which the structure lists them."], "structure": {"cell": {"a": 3.49, "c": 7.131}, "sites": [["V", "2a", 0, 0, 0], ["Ni", "2b", 0, 0, 0.5], ["Ni", "4d", 0, 0.5, 0.25]], "relaxed_in": "r²SCAN", "starting_structure": "a measured one from the Crystallography Open Database"}, "values": {"energy_to_exchange_two_nearby_atoms_eV": 1.47}, "ground_state": {"method": "r²SCAN", "program": "dft", "energy_above_hull_meV_per_atom": 0, "magnetic_order": "none"}, "notes_on_the_results": {"notes": ["The cheapest pair is Ni2–V (2.49 Å), whose exchange takes 1.47 eV.", "The mean distance to the atoms that were nearest to each site goes from 2.49 to 2.51 Å with V on Ni2's site (3 V and 9 Ni, which end at 2.39 to 2.65 Å) and from 2.49 to 2.49 Å with Ni on V's site (11 Ni and 1 V).", "The exchanged atoms' moments: V +0.7 μB, against +0.0 on its own site; Ni +0.5 μB, against +0.0 on its own site. Each is counted in a sphere whose size follows the atom's shortest bond, so part of a change can come from that. It has a moment of 3.41 μB.", "A learned potential (PET-OMat) gave DFT its first guesses, and found no other low minimum by pushing the atoms around this pair, leaving aside any in which it goes back. Also relaxed: Ni1–V (2.47 Å), 0.06 eV higher."]}, "run_times": {"this_property": ["The learned potential PET-OMat, relaxations of a supercell with an antisite pair (64 atoms, 2 defect positions): 38 s on 16 vCPUs (Intel Xeon).", "r²SCAN relaxation in a fixed cell, 5 runs (64 atoms, 3×3×3 k-mesh): from 59 s (4 steps) to 3.5 min (spin-polarised, 5 steps) on 16 vCPUs (Intel Xeon), summing to 8.4 min.", "r²SCAN single point, 5 runs (64 atoms, spin-polarised): from 2.7 min (3×3×3 k-mesh) to 12 min (200 k-points) on 16 vCPUs (Intel Xeon), summing to 32 min.", "r²SCAN single point, 2 runs (4 atoms): 5 s (432 k-points) and 13 s (3,200 k-points) on 4 vCPUs (Intel Xeon).", "Together these used 11 vCPU-hours.", "Its runs, timed or not, include those on the perfect crystal."]}}